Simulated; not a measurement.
{"formula": "SrPd4Sn12", "space_group": "Im-3", "property": "orbital make-up of the electronic states", "method": {"name": "r²SCAN, with Löwdin's projections of the states", "program": "our DFT code", "known_error": "In our tests on 61 crystals, our DFT code and VASP agreed within 0.05 eV on a centre and 1 point on a share nine times in ten, but another choice of orbitals often changes a share by 10 to 60% of itself, and typically moves a centre by 0.1 eV, or by 0.3 for an early metal's d and 0.7 for a metal's p."}, "notes": ["Our DFT code projects the states on free atoms' orbitals, made orthogonal by Löwdin's method, and our own script averages over energy, so counts and shares are approximate.", "A shell's centre is the mean energy of the middle 80% of its filled states, over all its element's atoms, and its marks are the means around their 10% and 90% points. Its count includes its share of the bonds, so a formally empty shell has one too.", "Energies are from the Fermi level, and states are counted down to −12 eV, or −17 for Sn 5s and Sn 5p. A shell may have gaps between its marks, so its centre is a mean and needn't be a level. Weight in a distant band can pull a mark far out, and the centre too.", "Densities of states are of both spins, and are converged to about 5%, except beside narrow peaks and in dips. Those at the Fermi level are averaged over about 0.1 eV, so beside a steep edge they take in its tail.", "The rest of the states lies in shells that aren't named, such as most elements' outer s, or in no orbital, as between the atoms. Most metals' empty p shells aren't projected on, so their neighbours' counts and shares take in part of that weight.", "The empty d shell of Sr is projected on for the shares, and not for the counts.", "The d shell of Sr is wide enough to take in part of the neighbours' states, so its weight at the Fermi level can be too high.", "These states are calculated without spin–orbit coupling, which would split Sn 5p.", "The remaining notes are on the crystal's structure and ground state.", "r²SCAN puts grey tin, the reference for Sn, about 0.1 eV per atom too far below white tin, the metal (against the real difference in Mehl et al., arXiv:2010.07168). So a metal's formation energy can be about 0.1 eV too high for each Sn atom, as our fit to measured intermetallics also finds, with a wide scatter. That changes its energy above the hull only where elemental Sn is a competing phase."], "values": {"filled_shells": {"Pd 4d": {"electrons_per_atom": 9.3, "centre_eV": -3.6, "lower_mark_eV": -5.0, "upper_mark_eV": -2.3}, "Sn 5s": {"electrons_per_atom": 1.5, "centre_eV": -6.98, "lower_mark_eV": -9.5, "upper_mark_eV": -2.3}, "Sn 5p": {"electrons_per_atom": 2.5, "centre_eV": -2.7, "lower_mark_eV": -7.0, "upper_mark_eV": -0.5}}, "states_at_the_fermi_level_per_eV_per_atom": 0.43, "mean_states_per_eV_per_atom_in_ranges_from_the_fermi_level": {"−1.5 to 0 eV": 0.54, "−0.3 to 0 eV": 0.4, "0 to 0.3 eV": 0.47, "0 to 1.5 eV": 0.32}, "shares_at_the_fermi_level_percent": {"Sn 5p": 79, "Sn 5s": 7, "Pd 4d": 5, "Sr 4d": 4, "the rest": 5}, "states_at_the_fermi_level_per_eV_per_atom_of_its_element": {"Sr 4d": 0.3, "Pd 4d": 0.097, "Sn 5s": 0.042, "Sn 5p": 0.48}}, "structure": {"cell": {"a": 9.481}, "sites": [["Sr", "2a", 0, 0, 0], ["Pd", "8c", 0.25, 0.25, 0.25], ["Sn", "24g", 0, 0.1604, 0.3455]], "relaxed_in": "r²SCAN", "starting_structure": "a calculated one from the Alexandria database"}, "ground_state": {"method": "r²SCAN", "program": "our DFT code", "energy_above_hull_meV_per_atom": 32, "magnetic_order": "none"}, "notes_on_the_results": {"notes": ["Within 1.5 eV of the Fermi level the density of states, per eV and atom and averaged over about 0.1 eV, is highest (0.66) at −0.90 eV. Within 1.5 eV of the Fermi level it is lowest (0.19) at +1.00 eV."]}, "run_times": {"this_property": ["Our DFT code, r²SCAN single point with density of states, 2 runs (17 atoms, 6×6×6 k-mesh, 10×10×10 k-mesh for the density of states): 21 to 53 s each on 16 vCPUs.", "Of these, the runs added for the analysis of the shells (methods run: r²SCAN) used 5.6 vCPU-minutes.", "Of these, the runs added for the analysis of the Fermi level (methods run: r²SCAN) used 14 vCPU-minutes.", "A calculation may also rest on runs that weren't added for it."]}}